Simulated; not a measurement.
{"case": "Se in place of Ge or Si at the interface of C49-TiSi₂(010) on Si₀.₅Ge₀.₅(001)", "method": "The results below are calculated by density functional theory, and not measured. Each follows the name of its functional. The learned potential PET-MAD relaxed 359 starting structures. From its lowest, undistorted sites and displacements of the best, r²SCAN in our DFT code (PAW, 500 eV, Gaussian smearing of 0.1 eV) relaxed 22 to 0.02 eV/Å on a shifted 3×3 k-mesh, and gave the listed sites' values on 5×5. The slab has a dipole correction. Its two ends are held, at the distance that PET-MAD's relaxation or else the clean cell gave, unless r²SCAN's stress across it was over 0.3 GPa and so reset that. HSE06, also in our DFT code, ran on the whole cell at r²SCAN's structures. Its value is its difference from r²SCAN on 3×3, added to r²SCAN's. Taking that on 2×2 instead moves the energies and shifts that are given by up to 0.04 eV. For 5 of HSE06's sites our DFT code warned that a state with a gap or unpaired electrons might lie lower, which wasn't pursued. Band edges are the bulk crystal's in the same functional, placed in the cell by the potential at its atoms. For the lower density, only each region's lowest site, and any undistorted rival of a distorted one, were relaxed again by r²SCAN in a wider cell, with spin where they had it and values on 3×3. The meshes leave a change of under about 0.03 eV between the densities unresolved. A site has spin only where a moment is given. Nothing has spin–orbit coupling.", "check_against_measurements": "This method failed its check against measurements: r²SCAN missed 14 segregation and partition energies at silicides and germanides by 0.46 eV (root mean square), against 0.28 eV for guessing zero, though nearly all of those rest on one study each and about half weren't at equilibrium. Its shifts at the lowest site missed 22 measured changes in the effective barrier, mostly at unknown densities of dopant, by 0.26 eV, against 0.29 eV for guessing no change, and had the right sign for only 11 of the 15 that were 0.1 eV or more. No measurement tested the segregation energy from the semiconductor's interior, which site is lowest, the barriers themselves, or any value in HSE06 or at the lower density.", "numerical_checks": "In 24 cases at contacts, r²SCAN single points in VASP came within 0.08 eV of our DFT code's for one segregation energy each and any shift, and a finer k-mesh moved those by up to 0.04 eV. A longer search found no lower site for that energy but for a form of Se in Si that only a dense sheet can take. A slab thinner by a fifth moved four dopants' energies at one contact by up to 0.07 eV from the semiconductor's interior and 0.13 eV from the metal's.", "limits": "This is one ordered interface at 0 K, with one dopant atom in each cell. It has no steps, dislocations, vacancies, clusters or second phases, which can dominate a real sample, and nothing tests whether so much of the dopant would dissolve.", "interface": "Calculated figures here are r²SCAN's, unless another method is named. C49-TiSi₂ (space group Cmcm, with a = 3.53, b = 13.52 and c = 3.57 Å before straining) is laid with its (010) face on Si₀.₅Ge₀.₅(001), and its [1 0 1] direction along the semiconductor's [2 1 0]. The semiconductor has r²SCAN's own lattice, and the contact is strained to fit it, by −1.0% both along that direction and across it, with a shear strain of 0.5%. That leaves it under a mean compression of 2.8 GPa, which a relaxed film lacks. That stress raises a dopant's energy inside the contact by about 0.09 eV for each 5 Å³ that it adds, and does the opposite for one that shrinks the crystal. This orientation was picked because it fits a small cell, and needn't be the one in which a real film grows. The SiGe is an ordered stand-in for the random alloy, in which every atom has two Si and two Ge neighbours. The Si₀.₅Ge₀.₅ ends in a plane of 2 Si and 2 Ge, with 1 bond between those atoms. The next plane has 5 Si, and the one over it 5 Ti. The bonds from the semiconductor to the contact, up to 1.2 times the sum of the covalent radii, are 3 Ge–Si of 2.45 to 2.68 Å, 2 Si–Si of 2.37 to 2.39 Å, 2 Si–Ti of 2.64 to 2.83 Å and 2 Ge–Ti of 2.68 to 2.81 Å. The slab has 29 Å of the semiconductor under 17 Å of the contact. The contact's far face is held on the strained crystal's sites, and is bare. Hydrogen closes every bond of the semiconductor's far face. The learned potential PET-MAD searched over where each crystal ends and how the two lie, with single atoms of Ti and Si added or removed, and r²SCAN relaxed 10 of its lowest structures. The lowest of those was taken. Short anneals with that potential then found no lower arrangement of the same atoms, and in r²SCAN another is only 0.16 eV higher. The search may have missed a lower structure, and kept only abrupt ones, so any mixing or further reaction of the two crystals is left out. The structure wasn't compared with a measured one.", "definitions": "The segregation energy is that of the cell with Se on the lowest site found at the interface, less that with it on the lowest found in one side's interior, both in place of Ge or Si. It is negative where the dopant prefers the interface, which reaches from about 4.0 Å under the boundary to 4.6 Å over it. The boundary is the height at which Si₀.₅Ge₀.₅, below, meets C49-TiSi₂. The energies in sites count from that lowest site at the interface. Every cell is neutral and has one dopant, so in an interior too the dopants form a sheet. Its carriers can pass to the other side, 1 to 2 nm away, so that reference isn't a bulk crystal's at a set Fermi level. The shift is the doped cell's barrier for electrons less the clean cell's, from the electrostatic potential at the deep atoms of each side, so that it includes any band bending in the first 1 to 2 nm. The barrier for holes changes by as much the other way. A barrier lies between the Fermi level and a band edge of bulk Si₀.₅Ge₀.₅, and is negative where the Fermi level is in that band. Se was also tried in place of Ti or as an interstitial, with DFT only where the potential put that near the lowest. Sites that replace different atoms are compared at the chemical potentials that the crystals Si, Ge and TiSi₂ set.", "warnings": ["Some of these results are doubtful; see the notes after them."], "dopant_density_in_1e14_per_cm2": 1.62, "segregation_energy_eV": {"from the interior of Si₀.₅Ge₀.₅": {"r2SCAN": -2.86, "HSE06": -2.96}, "from the interior of C49-TiSi₂": {"r2SCAN": -2.63, "HSE06": -2.62}}, "electron_barrier_shift_eV": {"r2SCAN": null, "HSE06": null}, "lowest_site_at_the_interface": {"relaxed_in": "r2SCAN", "place": "the first atomic layer of C49-TiSi₂", "sort": "in place of Si", "height_over_the_boundary_A": 0.5, "neighbours": "4 Ti at 2.66 to 2.69 Å", "replaces_atom": 118, "an_atom_beside_it_bonds_to_one_beside_its_copy_in_the_next_cell": true, "largest_move_of_another_atom_A": 0.8}, "partition_energy_eV": {"inside C49-TiSi₂ less inside Si₀.₅Ge₀.₅": {"r2SCAN": -0.23, "HSE06": -0.34}}, "barriers_eV": {"r2SCAN": {"clean": {"for electrons": 0.39, "for holes": 0.2}}, "HSE06": {"clean": {"for electrons": 0.53, "for holes": 0.4}}}, "at_a_lower_density_in_r2SCAN": {"dopant_density_in_1e14_per_cm2": 0.81, "segregation_energy_eV": {"from the interior of Si₀.₅Ge₀.₅": -2.88, "from the interior of C49-TiSi₂": -2.52}, "electron_barrier_shift_eV": 0.02, "neighbours_at_the_interface": "1 Si at 2.34 Å and 4 Ti at 2.63 to 2.73 Å"}, "sites": [{"relaxed_in": "r2SCAN", "place": "the interior of Si₀.₅Ge₀.₅", "sort": "in place of Si", "height_over_the_boundary_A": -14.8, "neighbours": "2 Si at 2.53 to 2.57 Å and 2 Ge at 2.63 to 2.67 Å", "replaces_atom": 47, "counts_as_the_interface": false, "energy_eV": {"r2SCAN": 3.0}, "raises_the_upper_ends_levels_against_the_lowers_by_eV": {"r2SCAN": 0.48}}, {"relaxed_in": "r2SCAN", "place": "the interior of Si₀.₅Ge₀.₅", "sort": "in place of Ge", "height_over_the_boundary_A": -13.4, "neighbours": "2 Si at 2.52 to 2.53 Å and 2 Ge at 2.65 to 2.67 Å", "replaces_atom": 50, "counts_as_the_interface": false, "energy_eV": {"r2SCAN": 2.86, "HSE06": 2.96}, "raises_the_upper_ends_levels_against_the_lowers_by_eV": {"r2SCAN": 0.44}}, {"relaxed_in": "r2SCAN", "place": "the sixth atomic layer of Si₀.₅Ge₀.₅", "sort": "in place of Si", "height_over_the_boundary_A": -7.8, "neighbours": "2 Si at 2.50 to 2.62 Å and 2 Ge at 2.62 to 2.67 Å", "replaces_atom": 85, "counts_as_the_interface": false, "energy_eV": {"r2SCAN": 2.88}, "raises_the_upper_ends_levels_against_the_lowers_by_eV": {"r2SCAN": 0.41}}, {"relaxed_in": "r2SCAN", "place": "the third atomic layer of Si₀.₅Ge₀.₅", "sort": "in place of Si", "height_over_the_boundary_A": -3.8, "neighbours": "2 Si at 2.39 to 2.41 Å and 1 Ge at 2.54 Å", "replaces_atom": 79, "largest_move_of_another_atom_A": 1.3, "counts_as_the_interface": true, "energy_eV": {"r2SCAN": 1.85, "HSE06": 1.75}, "electron_barrier_shift_eV": {"r2SCAN": -0.42, "HSE06": -0.55}}, {"relaxed_in": "r2SCAN", "place": "the first atomic layer of Si₀.₅Ge₀.₅", "sort": "in place of Si", "height_over_the_boundary_A": -1.1, "neighbours": "1 Si at 2.35 Å, 1 Ge at 2.51 Å and 1 Ti at 2.82 Å", "replaces_atom": 83, "moved_off_that_site_A": 0.4, "counts_as_the_interface": true, "energy_eV": {"r2SCAN": 1.12}, "electron_barrier_shift_eV": {"r2SCAN": -0.18}}, {"relaxed_in": "r2SCAN", "place": "the first atomic layer of C49-TiSi₂", "sort": "in place of Si", "height_over_the_boundary_A": 0.5, "neighbours": "4 Ti at 2.66 to 2.69 Å", "replaces_atom": 118, "an_atom_beside_it_bonds_to_one_beside_its_copy_in_the_next_cell": true, "largest_move_of_another_atom_A": 0.8, "counts_as_the_interface": true, "energy_eV": {"r2SCAN": 0.0, "HSE06": 0.0}, "electron_barrier_shift_eV": {"r2SCAN": null, "HSE06": null}}, {"relaxed_in": "r2SCAN", "place": "the first atomic layer of C49-TiSi₂", "sort": "in place of Si", "height_over_the_boundary_A": 0.6, "neighbours": "1 Si at 2.33 Å and 4 Ti at 2.63 to 2.73 Å", "replaces_atom": 100, "counts_as_the_interface": true, "energy_eV": {"r2SCAN": 0.08, "HSE06": 0.09}, "electron_barrier_shift_eV": {"r2SCAN": -0.03, "HSE06": -0.01}}, {"relaxed_in": "r2SCAN", "place": "the first atomic layer of C49-TiSi₂", "sort": "in place of Si", "height_over_the_boundary_A": 0.7, "neighbours": "1 Ge at 2.43 Å and 4 Ti at 2.60 to 2.71 Å", "replaces_atom": 124, "moved_off_that_site_A": 0.4, "counts_as_the_interface": true, "energy_eV": {"r2SCAN": 0.14}, "electron_barrier_shift_eV": {"r2SCAN": -0.02}}, {"relaxed_in": "r2SCAN", "place": "the first atomic layer of C49-TiSi₂", "sort": "in place of Si", "height_over_the_boundary_A": 0.7, "neighbours": "4 Ti at 2.59 to 2.69 Å", "replaces_atom": 106, "counts_as_the_interface": true, "energy_eV": {"r2SCAN": 0.09}, "electron_barrier_shift_eV": {"r2SCAN": 0.18}}, {"relaxed_in": "r2SCAN", "place": "the interior of C49-TiSi₂", "sort": "in place of Si", "height_over_the_boundary_A": 10.4, "neighbours": "4 Si at 2.60 Å and 4 Ti at 2.63 to 2.65 Å", "replaces_atom": 147, "counts_as_the_interface": false, "energy_eV": {"r2SCAN": 2.66}}, {"relaxed_in": "r2SCAN", "place": "the interior of C49-TiSi₂", "sort": "in place of Si", "height_over_the_boundary_A": 10.4, "neighbours": "4 Si at 2.60 Å and 4 Ti at 2.63 to 2.66 Å", "replaces_atom": 140, "counts_as_the_interface": false, "energy_eV": {"r2SCAN": 2.63, "HSE06": 2.62}}], "change_in_an_electrons_potential_energy": {"about": "In r²SCAN, with the dopant on that lowest site: the median over the other atoms in slices of 4 Å, against the deep atoms of Si₀.₅Ge₀.₅.", "height_over_the_boundary_A": [-29, -26, -22, -18, -13, -10, -6, -2, 3, 7, 10, 14, 17], "eV": [0.0, 0.0, 0.0, 0.0, 0.0, 0.0, 0.0, 0.03, -0.13, -0.12, -0.12, -0.12, -0.12]}, "why_null": ["For r²SCAN's shift, HSE06's shift and a shift in sites: a site's form may exist only in a dense sheet, and no wider cell bore it out."], "structures": {"about": "Cartesian positions in Å, both relaxed in r²SCAN. The doped one has the lowest site at the interface, and began from PET-MAD's relaxed structure. Atoms count from 1.", "cell": [[5.5488, 5.5488, 0.0], [-5.5488, 5.5488, 0.0], [0.0, 0.0, 61.5649]], "boundary_z": 37.86, "held_atoms": [1, 2, 3, 5, 17, 18, 19, 21, 33, 34, 35, 36, 37, 38, 39, 40, 141, 143, 144, 149, 151, 152, 157, 159, 160, 165, 167, 168, 173, 175, 176], "clean": ["Si -1.582 3.877 7.877", "Ge 1.146 6.705 7.832", "Si -0.002 8.294 9.186", "Si -1.340 6.912 10.558", "Ge -2.709 5.556 9.133", "Ge -4.159 4.162 10.533", "Si -0.030 11.051 11.935", "Si -1.361 9.669 13.323", "Ge -2.748 8.291 11.929", "Ge 1.350 1.354 13.316", "Si -0.029 2.739 14.712", "Si 4.187 6.904 16.099", "Ge 2.804 5.519 14.704", "Ge 1.355 4.133 16.095", "Si -0.030 5.520 17.485", "Ge -2.745 2.747 17.486", "Si -1.583 9.426 7.876", "Ge 1.146 1.156 7.832", "Si -0.001 2.745 9.186", "Si -1.340 1.363 10.557", "Ge 2.839 5.557 9.132", "Ge 1.390 4.162 10.533", "Si -0.029 5.502 11.935", "Si -1.361 4.120 13.323", "Ge 2.800 8.291 11.928", "Ge 1.351 6.903 13.316", "Si -0.029 8.288 14.711", "Si -1.362 6.904 16.097", "Ge -2.745 5.518 14.704", "Ge 1.355 9.681 16.096", "Si -0.030 11.068 17.487", "Ge -2.745 8.295 17.484", "H -2.648 2.873 7.648", "H -1.130 4.266 6.517", "H 0.110 5.599 7.601", "H 1.552 7.171 6.435", "H -2.649 8.422 7.647", "H -1.129 9.815 6.517", "H -5.438 5.599 7.603", "H 1.552 1.621 6.434", "Si -1.361 4.136 18.875", "Ge 1.353 6.910 18.874", "Si -0.031 8.298 20.265", "Si -1.362 6.913 21.655", "Ge -2.745 5.525 20.263", "Ge 1.354 9.689 21.651", "Si 5.518 5.531 23.037", "Si -1.360 9.697 24.429", "Ge -2.746 8.302 23.046", "Ge 1.349 1.367 24.432", "Si -0.033 2.757 25.822", "Si -1.364 1.373 27.217", "Ge 2.805 5.535 25.821", "Ge 1.354 4.148 27.205", "Si -0.034 5.550 28.578", "Ge -2.742 2.758 28.618", "Si -1.362 9.683 18.875", "Ge 1.354 1.362 18.874", "Si -0.029 2.751 20.263", "Si -1.362 1.365 21.648", "Ge 2.802 5.523 20.263", "Ge 1.354 4.139 21.656", "Si -0.031 5.529 23.046", "Si -1.365 4.140 24.431", "Ge -2.745 2.753 23.038", "Ge 1.356 6.920 24.431", "Si -0.026 8.314 25.817", "Si -1.363 6.923 27.187", "Ge -2.753 5.525 25.819", "Ge 1.352 9.695 27.227", "Si 5.511 5.539 28.615", "Ge -2.743 8.301 28.581", "Si -1.349 4.174 29.978", "Ge 1.338 6.918 29.994", "Si -0.038 8.316 31.386", "Si -1.367 6.929 32.778", "Ge -2.742 5.541 31.379", "Ge 1.355 9.706 32.771", "Si -0.046 0.081 34.066", "Si 4.239 4.278 35.501", "Ge -2.695 8.297 34.242", "Ge 1.319 1.363 35.595", "Si 0.000 2.793 37.016", "Ge 2.780 5.544 36.977", "Si -1.378 9.682 29.986", "Ge 1.362 1.386 29.989", "Si -0.005 2.806 31.364", "Si -1.366 1.388 32.647", "Ge 2.767 5.500 31.374", "Ge 1.348 4.147 32.866", "Si -0.097 5.554 34.225", "Si -1.397 4.051 35.541", "Ge 2.817 8.243 34.088", "Ge 1.342 6.957 35.579", "Si 0.414 8.819 36.805", "Ge -3.251 5.007 36.818", "Ti 1.372 9.676 39.329", "Ti -0.823 8.578 43.480", "Si 1.387 9.680 44.101", "Si -0.865 8.562 38.808", "Si 0.834 8.005 41.447", "Si -0.272 10.240 41.442", "Ti -3.046 7.458 39.523", "Ti 0.282 0.792 43.486", "Si -3.049 7.454 44.080", "Si 0.173 0.846 38.847", "Si -3.610 5.803 41.442", "Si 0.833 2.465 41.477", "Ti -0.785 3.019 39.524", "Ti 2.491 7.469 43.488", "Si -0.835 3.016 44.086", "Si 2.590 7.430 38.870", "Si 4.160 6.902 41.475", "Si -2.504 3.566 41.447", "Ti 3.556 5.240 39.526", "Ti 1.388 4.129 43.513", "Si 3.609 5.245 44.085", "Si 1.386 4.123 38.400", "Si 3.037 3.569 41.476", "Si 1.943 5.793 41.482", "Ti 0.274 6.353 39.535", "Ti -1.952 5.231 43.478", "Si 0.273 6.354 44.080", "Si -1.919 5.229 38.910", "Si -0.261 4.691 41.480", "Si -1.388 6.906 41.473", "Ti -3.608 5.793 46.298", "Si -0.280 10.235 45.687", "Ti 3.052 3.575 46.294", "Si 0.834 2.462 45.677", "Ti -0.277 4.685 46.294", "Si -2.495 3.575 45.687", "Ti 4.161 6.905 46.295", "Si 1.940 5.799 45.677", "Ti 0.832 8.016 46.297", "Si -1.388 6.904 45.679", "Ti -0.278 10.235 50.282", "Si -3.607 5.796 50.946", "Si 1.387 9.679 48.298", "Si 0.278 0.801 48.299", "Ti -3.052 7.461 53.073", "Si 0.277 0.802 52.583", "Si -3.607 5.796 55.065", "Si 0.832 2.467 55.065", "Ti 0.832 2.466 50.280", "Si 3.051 3.576 50.946", "Si -3.052 7.460 48.296", "Si 1.387 4.131 48.296", "Ti 3.606 5.241 53.073", "Si 1.387 4.131 52.585", "Si 3.051 3.577 55.065", "Si 1.942 5.796 55.065", "Ti -2.498 3.576 50.282", "Si -0.278 4.686 50.946", "Si -0.832 3.021 48.296", "Si -1.941 5.240 48.298", "Ti 0.277 6.351 53.073", "Si -1.943 5.241 52.583", "Si -0.278 4.686 55.065", "Si -1.388 6.906 55.065", "Ti 1.942 5.795 50.280", "Si 4.161 6.905 50.946", "Si 3.606 5.241 48.296", "Si 2.496 7.460 48.298", "Ti -0.833 3.022 53.073", "Si 2.496 7.461 52.583", "Si 4.161 6.906 55.065", "Si -2.498 3.576 55.065", "Ti -1.388 6.905 50.281", "Si 0.832 8.015 50.946", "Si 0.277 6.350 48.295", "Si -0.834 8.570 48.298", "Ti 1.387 9.680 53.073", "Si -0.833 8.570 52.583", "Si 0.832 8.016 55.065", "Si -0.278 10.235 55.065"], "doped": ["Si -1.582 3.877 7.852", "Ge 1.146 6.705 7.807", "Si -0.002 8.294 9.161", "Si -1.342 6.913 10.533", "Ge -2.709 5.556 9.108", "Ge -4.161 4.163 10.507", "Si -0.031 11.053 11.910", "Si -1.364 9.672 13.298", "Ge -2.750 8.292 11.904", "Ge 1.347 1.357 13.291", "Si -0.033 2.742 14.687", "Si 4.182 6.909 16.074", "Ge 2.801 5.522 14.679", "Ge 1.351 4.138 16.069", "Si -0.035 5.524 17.459", "Ge -2.751 2.752 17.461", "Si -1.583 9.426 7.852", "Ge 1.146 1.156 7.807", "Si -0.001 2.745 9.161", "Si -1.342 1.364 10.533", "Ge 2.839 5.557 9.108", "Ge 1.388 4.164 10.508", "Si -0.031 5.504 11.910", "Si -1.365 4.123 13.298", "Ge 2.799 8.293 11.903", "Ge 1.348 6.906 13.291", "Si -0.032 8.292 14.686", "Si -1.367 6.909 16.072", "Ge -2.748 5.522 14.679", "Ge 1.351 9.686 16.071", "Si -0.034 11.073 17.462", "Ge -2.750 8.300 17.458", "H -2.648 2.873 7.623", "H -1.130 4.266 6.492", "H 0.110 5.599 7.576", "H 1.552 7.171 6.410", "H -2.649 8.422 7.622", "H -1.129 9.815 6.492", "H -5.438 5.599 7.578", "H 1.552 1.621 6.410", "Si -1.367 4.142 18.849", "Ge 1.346 6.915 18.849", "Si -0.038 8.304 20.239", "Si -1.370 6.921 21.632", "Ge -2.751 5.533 20.237", "Ge 1.346 9.697 21.622", "Si 5.510 5.538 23.009", "Si -1.366 9.708 24.404", "Ge -2.754 8.311 23.023", "Ge 1.338 1.374 24.406", "Si -0.048 2.762 25.796", "Si -1.374 1.383 27.203", "Ge 2.800 5.549 25.794", "Ge 1.342 4.160 27.164", "Si -0.041 5.556 28.540", "Ge -2.756 2.772 28.604", "Si -1.369 9.688 18.849", "Ge 1.349 1.369 18.848", "Si -0.035 2.758 20.238", "Si -1.370 1.372 21.621", "Ge 2.795 5.529 20.237", "Ge 1.346 4.147 21.631", "Si -0.039 5.536 23.022", "Si -1.377 4.146 24.404", "Ge -2.754 2.761 23.008", "Ge 1.349 6.931 24.404", "Si -0.033 8.324 25.791", "Si -1.374 6.932 27.156", "Ge -2.764 5.532 25.792", "Ge 1.342 9.704 27.204", "Si 5.503 5.544 28.600", "Ge -2.760 8.315 28.538", "Si -1.348 4.192 29.953", "Ge 1.318 6.919 29.968", "Si -0.077 8.307 31.354", "Si -1.378 6.943 32.818", "Ge -2.726 5.579 31.349", "Ge 1.337 9.726 32.659", "Si -0.022 0.069 33.993", "Si 4.292 4.283 35.464", "Ge -2.735 8.331 34.272", "Ge 1.242 1.392 35.573", "Si -0.598 2.334 36.865", "Ge 3.353 6.056 36.812", "Si -1.403 9.683 29.955", "Ge 1.360 1.406 29.959", "Si -0.013 2.814 31.339", "Si -1.379 1.397 32.620", "Ge 2.754 5.508 31.348", "Ge 1.337 4.156 32.842", "Si -0.080 5.543 34.247", "Si -1.478 4.054 35.486", "Ge 2.759 8.283 33.994", "Ge 1.404 6.946 35.549", "Si 0.441 8.803 36.771", "Ge -3.292 5.033 36.782", "Ti 1.377 9.675 39.328", "Ti -0.821 8.576 43.479", "Si 1.388 9.679 44.104", "Si -0.821 8.524 38.786", "Si 0.839 7.998 41.440", "Si -0.274 10.235 41.435", "Ti -3.068 7.517 39.522", "Ti 0.285 0.792 43.479", "Si -3.048 7.452 44.083", "Si 0.185 0.831 38.913", "Si -3.609 5.807 41.439", "Si 0.832 2.470 41.498", "Ti -0.758 3.053 39.513", "Ti 2.491 7.467 43.481", "Si -0.835 3.014 44.088", "Si 2.587 7.433 38.901", "Si 4.164 6.902 41.460", "Si -2.498 3.570 41.440", "Ti 3.538 5.205 39.513", "Ti 1.389 4.129 43.527", "Si 3.612 5.245 44.088", "Se 1.380 4.123 38.353", "Si 3.044 3.568 41.492", "Si 1.949 5.787 41.497", "Ti 0.302 6.294 39.525", "Ti -1.950 5.231 43.478", "Si 0.276 6.355 44.084", "Si -1.955 5.269 38.872", "Si -0.264 4.692 41.497", "Si -1.386 6.904 41.470", "Ti -3.606 5.793 46.298", "Si -0.278 10.235 45.689", "Ti 3.052 3.575 46.295", "Si 0.834 2.460 45.681", "Ti -0.276 4.685 46.295", "Si -2.494 3.574 45.689", "Ti 4.163 6.905 46.295", "Si 1.942 5.800 45.681", "Ti 0.832 8.016 46.298", "Si -1.387 6.904 45.681", "Ti -0.277 10.235 50.282", "Si -3.607 5.796 50.947", "Si 1.388 9.679 48.298", "Si 0.278 0.801 48.300", "Ti -3.052 7.461 53.073", "Si 0.277 0.802 52.585", "Si -3.607 5.796 55.065", "Si 0.832 2.467 55.065", "Ti 0.833 2.466 50.281", "Si 3.051 3.576 50.947", "Si -3.051 7.460 48.297", "Si 1.388 4.130 48.298", "Ti 3.606 5.241 53.073", "Si 1.387 4.131 52.585", "Si 3.051 3.577 55.065", "Si 1.942 5.796 55.065", "Ti -2.497 3.576 50.282", "Si -0.277 4.686 50.947", "Si -0.832 3.021 48.296", "Si -1.941 5.239 48.299", "Ti 0.277 6.351 53.073", "Si -1.942 5.241 52.585", "Si -0.278 4.686 55.065", "Si -1.388 6.906 55.065", "Ti 1.943 5.795 50.281", "Si 4.162 6.905 50.947", "Si 3.607 5.240 48.296", "Si 2.497 7.460 48.300", "Ti -0.833 3.022 53.073", "Si 2.497 7.460 52.584", "Si 4.161 6.906 55.065", "Si -2.498 3.576 55.065", "Ti -1.387 6.905 50.281", "Si 0.832 8.015 50.947", "Si 0.278 6.350 48.297", "Si -0.833 8.570 48.299", "Ti 1.387 9.680 53.073", "Si -0.832 8.570 52.584", "Si 0.832 8.016 55.065", "Si -0.278 10.235 55.065"]}, "notes_on_the_results": {"warnings": ["On some of the other sites r²SCAN's Fermi level reaches a band edge, which limits their shifts.", "At the interface, the lowest site is a distorted one only at the higher density, and the lower density's values take an undistorted one.", "On one or more of the main sites, an atom beside Se bonds to one beside its copy in the next cell. A lone dopant may not be able to take that form, so any values at the lower density are the better guide."]}, "run_times": ["r²SCAN relaxation in our DFT code, 26 runs (176 atoms): 302 to 762 s each on 16 vCPUs (AMD EPYC, Intel Xeon).", "search of the dopant's sites with the learned potential PET-MAD (176 atoms): 1,270 s on 16 vCPUs (AMD EPYC).", "r²SCAN single point in our DFT code, 30 runs (2 to 176 atoms): 5 to 591 s each on 16 vCPUs (AMD EPYC).", "HSE06 single point in our DFT code, 6 runs (176 atoms): 343 to 533 s each on 60 vCPUs (AMD EPYC, Intel Xeon).", "HSE06 single point in our DFT code, 6 runs (176 atoms): 143 to 240 s each on 32 vCPUs (AMD EPYC).", "HSE06 single point in our DFT code, 2 runs (2 atoms): 6 to 7 s each on 16 vCPUs (AMD EPYC).", "r²SCAN relaxation in our DFT code, 6 runs (352 atoms): 294 to 728 s each on 32 vCPUs (AMD EPYC).", "r²SCAN single point in our DFT code, 5 runs (352 atoms): 255 to 633 s each on 32 vCPUs (AMD EPYC).", "r²SCAN band edges of a bulk crystal in our DFT code, 2 runs (4 atoms): 8 to 9 s each on 16 vCPUs (AMD EPYC).", "HSE06 band edges of a bulk crystal in our DFT code (4 atoms): 20 s on 16 vCPUs (AMD EPYC)."]}